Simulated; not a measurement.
{"formula": "Ca3SbBO3", "space_group": "P6_3/mmc", "property": "point defect", "of": {"defect": "Sb on O's site"}, "method": {"name": "r²SCAN supercell at one k-point, searched from several starting structures in PBEsol, relaxed in VASP, given its energies by single points in our DFT code, corrected for its size, and set against HSE06's band edges", "program": "VASP 6.6.1 for the supercells' structures, with our DFT code for their energies, our DFT code for the band edges and the permittivity, and pydefect 0.10.1 for the correction", "known_error": "This sort of defect wasn't checked systematically, but donors' levels deeper than 0.1 eV were 0.4 eV from measured ones on average, and anion vacancies' 0.6 eV; formation energies were 0.5 eV off for Schottky and Frenkel pairs, nearly all in halides, and a like calculation of neutral oxygen vacancies was 0.8 eV off. All those tests but the oxygen vacancies' had VASP's energies for the supercells, and not our DFT code's. The cells weren't relaxed again in our DFT code, which would usually change the energies only slightly. A capture's relaxation and emission peak are more sensitive to that."}, "notes": ["Charges from +3 to −1 were calculated, in a supercell of 64 atoms whose images lie 10.3 Å apart. There, at one mean-value k-point, away from Γ, VASP relaxed 16 defect structures with PBEsol, and then, with r²SCAN, the best at each charge that the defect held. A relaxation stops, often at its first step in the second functional, once it is predicted to gain under 4 meV more in the first or 8 meV in the second, and that gain is counted. One that runs out of steps may have up to 50 meV left. The size correction (after Kumagai and Oba) uses a static permittivity of 10.0 to 13.8 by axis.", "The remaining notes are on the crystal's structure and ground state.", "The gap in r²SCAN is typically 20 to 30% too narrow, by our tests.", "With spin–orbit coupling a gap in r²SCAN is usually too narrow, so it needn't be nearer the real one than the gap without."], "caution": "Some of these results are doubtful; see the notes after them.", "values": {"host_band_gap_eV": 2.89, "stable_charges": null, "transition_levels": [{"charges": "+2/+1", "above_valence_band_eV": null, "below_conduction_band_eV": null}, {"charges": "+1/-1", "above_valence_band_eV": 2.0, "below_conduction_band_eV": 0.89}], "formation_energy_with_fermi_level_at_valence_band_top_eV": {"+2": 1.78, "+1": 2.24, "0": 4.28, "-1": 6.25}, "formation_energy_with_fermi_level_in_mid_gap_eV": 3.69, "growth_for_these_energies": {"favours_the_defect": "most", "chemical_potentials_from_elements_at_0_K_eV": {"Sb": 0.0, "O": -4.68}, "in_equilibrium_with": ["elemental Sb", "solid CaB₆ from the Materials Project", "solid CaSb (structure by analogy)"]}, "opposite_growth": {"chemical_potentials_from_elements_at_0_K_eV": {"Sb": -1.2, "O": -4.9}, "in_equilibrium_with": ["solid CaB₆ from the Materials Project", "solid Ca₃(BO₃)₂ from the Materials Project", "solid CaO from the Materials Project"], "adds_to_formation_energy_eV": 0.98}, "unpaired_electrons": {"+2": 1, "+1": 0, "-1": 0}, "capture_of_a_carrier": {"charge_before": -1, "captures": "hole", "zero_phonon_line_eV": 1.98, "relaxation_energy_eV": 0.6, "mean_phonon_energy_meV": 40, "huang_rhys_factor": null, "classical_barrier_to_nonradiative_capture_eV": null, "emission_peak_if_radiative_eV": 1.37, "emission_width_at_300_K_eV": 0.45}}, "structure": {"cell": {"a": 5.132, "c": 12.781}, "sites": [["Ca", "2b", 0, 0, 0.25], ["Ca", "4f", "1/3", "2/3", 0.6135], ["Sb", "2a", 0, 0, 0], ["B", "2c", "1/3", "2/3", 0.25], ["O", "6h", 0.4879, 0.9758, 0.25]], "relaxed_in": "r²SCAN", "starting_structure": "a calculated one, made by putting other elements into a structure from the Materials Project or the Crystallography Open Database and relaxing it with the learned potential PET-OMat"}, "ground_state": {"method": "r²SCAN", "program": "our DFT code", "energy_above_hull_meV_per_atom": 0, "magnetic_order": "none"}, "notes_on_the_results": {"notes": ["Aligned by the mean electrostatic potential, HSE06's valence-band top lies 0.21 eV below r²SCAN's, and its conduction-band bottom 0.16 eV above r²SCAN's, whose gap is 2.53 eV with the supercell's settings. These values leave out spin–orbit coupling, which narrows the ground state's gap by 0.16 eV. Unless it is said below, a deep level stays put while those edges move, so its depth changes by that edge's shift.", "The formation energies and levels are from single points in our DFT code with r²SCAN, at the same k-point, on the structures that VASP relaxed: the perfect cell's and the defect's at charges of +3, +2, +1, 0 and −1. The elements' energies are our DFT code's too, as the chemical potentials are. The structures, the spins, the orbitals that decide which states count and the relaxation that follows a capture are VASP's. So are r²SCAN's own gap and band edges above, and the energy by which the perfect crystal traps a carrier, which therefore compares only roughly with the energies here.", "The level (+1/−1) takes more than one electron at once, but there the charge 0 lies 0.03 eV higher, so near that a negative U isn't shown. It isn't clear whether one of its orbitals shifts with a band edge from r²SCAN to HSE06, which leaves its level (+3/+2) unsettled.", "At a charge of −1, it has 1 B at 2.13 Å and 4 Ca at 2.80 to 3.05 Å, where O had 1 B at 1.37 Å and 2 Ca at 2.36 to 2.57 Å, and lies 1.8 Å off the site, and one O atom has moved 0.8 Å away from the defect's site. At a charge of +1, it has 1 B at 2.25 Å and 2 Ca at 2.81 to 2.89 Å, where O had 1 B at 1.37 Å and 1 Ca at 2.36 Å, and lies 2.2 Å off the site, and one Ca atom has moved 0.8 Å away from the defect's site. At a charge of +2, with one unpaired electron and 66% of the atoms' spin on three Sb, it has 1 B at 2.24 Å and 2 Ca at 2.86 Å, where O had 1 B at 1.37 Å and 1 Ca at 2.36 Å, and lies 2.3 Å off the site. At a charge of +3, it has 1 B at 2.27 Å and 2 Ca at 2.84 to 2.96 Å, where O had 1 B at 1.37 Å and 1 Ca at 2.36 Å, and lies 2.4 Å off the site.", "At a charge of −1 the defect can capture a hole from the valence-band top, which frees 1.98 eV. The atoms then move, by 4.8 amu^½ Å in mass-weighted distance, and give 0.60 eV to phonons, so the emission peaks at 1.37 eV. Of that relaxation, 0.16 eV is the correction for the cell's size, mostly for the ions' polarisation beyond it. The motion and its forces are only those within the cell. By the forces that set off that motion, the phonons' mean energy is 40 meV. That makes the band 0.36 eV wide at half its height in the cold, and 0.45 eV at 300 K. The classical barrier to capture and the Huang–Rhys factor are too sensitive to the small forces that were left on the initial structure to be given. Any error in HSE06's gap passes into these energies. This capture is at the level (0/−1), 1.98 eV above the valence-band top and 0.92 eV below the conduction-band bottom. That isn't among the levels above, since the state at a charge of 0 misses being stable by 0.03 eV where it comes nearest. In that state, with one unpaired electron and 52% of the atoms' spin on two Sb, it has 1 B at 2.19 Å and 4 Ca at 2.82 to 3.13 Å, where O had 1 B at 1.37 Å and 2 Ca at 2.36 to 2.57 Å, and lies 2.0 Å off the site. Stiff modes rule the phonons' mean energy, so a Huang–Rhys factor made from it would be a lower bound. The hole is taken from its band's edge, though by this method it first traps itself in this crystal, by perhaps 0.22 eV, which would lower the zero-phonon line by as much. In our tests in GaN, this method's emission peaks were 0.15 to 0.9 eV too low.", "The energy at a charge of +3 turns on whether one of its orbitals shifts with a band edge from r²SCAN to HSE06, so neither that nor its levels are settled. Whether a charge more positive than +2 is stable isn't known, since that turns on an energy that this method can't give.", "O₂ is taken as no richer than at 1000 K and 1 bar, and all else is at 0 K. The supercell's shape and volume were held, and the strain around this Sb reaches its images, so the formation energies may be too high or too low.", "At a charge of +1, +2 and +3 it has moved so far that it is really an interstitial beside a vacancy. Only the nearest neighbours are listed, so longer bonds may be left out. HSE06 often makes so wide a gap too narrow, by a few tenths of an eV or, in the widest, by over 2 eV, so levels may lie further from one edge or both than is given, and one just inside the true gap may be missed. The edges' error also passes into the formation energies of charged states, and of those with a shallow or localised carrier.", "With two or more holes, this defect may have a lower structure than the search found, since the atoms around it can then bond or move in more ways than were tried. So the values that this is likeliest to change aren't given, and the others are for the structures that were found."]}, "run_times": {"this_property": ["Our DFT code, r²SCAN single point (16 atoms, 50 k-points): 10 s on 4 vCPUs (Intel Xeon).", "Our DFT code, HSE06 single point with band energies (16 atoms, 50 k-points, bands at 1 k-point): 49 s on 16 vCPUs (Intel Xeon).", "Our DFT code, r²SCAN single point with band energies (16 atoms, 108 k-points, bands at 4 k-points): 16 s on 4 vCPUs (Intel Xeon).", "Our DFT code, r²SCAN DFPT Γ-point phonons, permittivity and Born charges with their ground state (16 atoms, 81 k-points, further k-points of its own for the field's response): 46 s on 16 vCPUs (AMD EPYC).", "pydefect, finite-size charge corrections, 19 runs: 2 to 3 s each on 4 vCPUs (Intel Xeon), summing to 44 s.", "Our DFT code, r²SCAN single point, 6 runs (64 atoms, 1 k-point): from 26 s (charged cell) to 69 s (spin-polarised, charged cell) on 4 vCPUs (Intel Xeon), summing to 4.1 min.", "Its runs, timed or not, include those on the perfect crystal, and any on an element, but not those behind its hull of competing phases."]}}